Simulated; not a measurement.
{"formula": "PdTeO4", "space_group": "P2_1/c", "property": "band gap", "method": {"name": "HSE06, without phonons or spin–orbit coupling", "program": "dft", "known_error": "In our one test on a magnet of a 4d or 5d metal HSE06's gap was about 2 eV wider than the measured one, and in 44 magnetic insulators of 3d metals it missed by 0.7 eV on average."}, "notes": ["Whether the gap is direct is judged in the zone of the magnetic cell, which is twice as large as the crystal's primitive cell and folds its bands.", "Spin–orbit coupling, which is left out, may change this gap.", "The remaining notes are on the crystal's structure and ground state.", "r²SCAN can choose the wrong magnetic order, or give one to a crystal that really has none."], "caution": "Some of these results are doubtful; see the notes after them.", "structure": {"cell": {"a": 5.729, "b": 4.811, "c": 5.638, "beta": 110.91}, "sites": [["Pd", "2a", 0, 0, 0], ["Te", "2d", 0.5, 0, 0.5], ["O", "4e", 0.1827, 0.1694, 0.3759], ["O", "4e", 0.364, 0.7251, 0.6839]], "relaxed_in": "r²SCAN", "starting_structure": "a calculated one from the Alexandria database"}, "values": {"band_gap_eV": 1.21, "gap_type": "direct", "least_direct_gap_eV": 1.21, "band_gap_with_spin_orbit_eV": null}, "ground_state": {"method": "r²SCAN", "program": "dft", "energy_above_hull_meV_per_atom": 68, "band_gap_eV": 0.27, "band_gap_with_spin_orbit_eV": 0.25, "magnetic_order": "antiferromagnetic"}, "notes_on_the_results": {"notes": ["HSE06 can hold up moments and open a false gap in a compound of a 4d or 5d metal that is really a metal, as many ruthenates and molybdates are.", "HSE06 with spin–orbit coupling isn't set up here for magnets. The change that the coupling makes in r²SCAN would leave a gap of 1.19 eV, but what it does to this partly filled shell there needn't hold in HSE06.", "The remaining notes are on the crystal's structure and ground state.", "Learned potentials relaxed some other structures of this formula and put them higher, and DFT didn't calculate them, so one may still be lower."]}, "run_times": {"this_property": ["HSE06 single point with band energies (24 atoms, 24 k-points, bands at 6 k-points, spin-polarised): 68 s on 16 vCPUs (AMD EPYC)."]}}